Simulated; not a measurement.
{"material": "amorphous Ga₁₁Sb₁₁Se₅₆.₉Te₂₁.₁", "family": "chalcogenide glasses", "design": {"Ge": 0, "As": 0, "Sb": 11, "Si": 0, "Ga": 11, "chalcogens": {"Se": 73, "Te": 27}}, "nominal_atomic_percent": {"Ga": 11, "Sb": 11, "Se": 56.94, "Te": 21.06}, "method": "One small cell of this glass, which a learned potential quenched from the melt. r²SCAN-D3 in the DFT code relaxed the atoms without spin, in a cell whose volume the potential had set, and HSE06 was run on the result. A gap lies between a cell's highest filled and lowest empty levels at Γ. The gap without tail states leaves about four orbitals per hundred atoms out of each band. The formation energy is from the elements' crystals, with no correction. The quench is many orders of magnitude faster than any real melt's, and the glass has no hydrogen or pores, so a deposited film may be denser or lighter. This composition may crystallise or unmix when it is really melted. In tests r²SCAN-D3 lowered the potential's resting cells by 20 to 75 meV/atom, so the potential's structures are approximate. No glass with Sb and without Ge was compared with measurements. In such selenides this potential has given Sb four Se at 2.72 Å, where measured Ge–Ga–Sb–Se glasses have three at 2.58 Å, so this network may be its artefact.", "check_against_measurements": "None of these values has been checked against measurements.", "atoms_in_the_cell": {"Ga": 9, "Sb": 9, "Se": 46, "Te": 17}, "shows_crystalline_order": false, "formation_energy_ev_per_atom": -0.166, "relaxation": {"converged": true, "steps": 32, "energy_change_ev": -3.416, "largest_force_left_ev_per_angstrom": 0.032}, "structure_from_the_learned_potential": {"cubic_cell_side_angstrom": 13.563, "positions_angstrom": {"Ga": [[1.704, 1.362, 1.328], [1.184, 7.317, 3.321], [12.319, 10.493, 3.128], [12.977, 0.364, 4.134], [11.87, 7.513, 1.177], [12.293, 7.42, 11.019], [0.263, 3.834, 3.785], [2.27, 7.169, 9.775], [13.03, 10.426, 9.565]], "Sb": [[2.247, 8.705, 6.251], [9.448, 4.349, 9.624], [11.831, 1.308, 12.768], [9.165, 9.054, 8.935], [11.389, 11.888, 6.957], [5.346, 6.809, 12.156], [6.456, 6.928, 7.171], [8.816, 9.693, 2.456], [7.199, 2.567, 3.065]], "Se": [[4.083, 12.546, 5.863], [1.371, 12.565, 0.987], [11.857, 9.348, 7.726], [3.375, 7.94, 4.04], [2.891, 9.295, 10.701], [6.585, 8.563, 9.371], [2.79, 2.64, 9.081], [3.325, 6.741, 7.57], [11.551, 3.575, 3.086], [9.164, 1.702, 9.309], [12.754, 9.617, 11.757], [0.001, 6.779, 9.107], [2.714, 0.309, 9.098], [3.239, 5.573, 11.315], [9.85, 4.662, 7.077], [10.579, 9.304, 4.313], [6.23, 5.182, 4.945], [7.531, 7.43, 3.037], [0.114, 11.697, 4.75], [12.247, 12.671, 9.255], [0.216, 2.007, 7.101], [4.363, 4.162, 1.086], [9.116, 6.89, 6.805], [12.271, 2.375, 10.367], [11.397, 0.541, 2.329], [9.845, 7.192, 10.689], [9.534, 10.979, 10.787], [1.434, 5.221, 2.276], [0.089, 2.794, 0.306], [7.547, 0.351, 1.648], [0.012, 7.468, 5.391], [1.845, 10.544, 8.987], [8.662, 1.68, 5.04], [9.76, 3.038, 13.324], [5.297, 11.08, 2.315], [11.102, 11.862, 1.541], [6.826, 4.587, 9.366], [4.99, 1.727, 4.184], [8.832, 5.736, 2.035], [11.777, 1.321, 6.053], [1.469, 1.66, 3.759], [6.264, 4.677, 13.379], [0.23, 8.995, 1.767], [3.878, 1.94, 0.412], [4.227, 7.672, 0.81], [10.113, 8.929, 0.359]], "Te": [[11.031, 6.092, 3.415], [1.02, 3.441, 10.828], [0.481, 12.807, 12.198], [6.186, 12.48, 10.279], [4.199, 10.131, 0.196], [7.403, 10.794, 12.138], [6.742, 2.102, 8.663], [4.912, 10.554, 7.257], [8.004, 1.263, 12.884], [6.422, 9.181, 5.375], [4.505, 3.595, 5.828], [12.667, 5.8, 12.981], [8.115, 12.769, 4.796], [0.318, 4.461, 6.323], [8.569, 12.022, 7.458], [3.767, 13.221, 11.371], [3.168, 11.715, 3.625]]}}, "structure_relaxed_by_dft": {"cubic_cell_side_angstrom": 13.563, "positions_angstrom": {"Ga": [[1.746, 1.406, 1.343], [1.37, 7.196, 3.402], [12.408, 10.362, 3.139], [12.901, 0.354, 4.015], [11.947, 7.482, 1.372], [12.164, 7.516, 11.114], [0.133, 3.873, 3.779], [2.632, 7.058, 9.976], [13.09, 10.481, 9.436]], "Sb": [[2.504, 8.375, 6.279], [9.589, 4.443, 10.05], [11.757, 1.263, 12.847], [9.082, 9.088, 8.722], [11.506, 11.905, 6.786], [5.61, 6.865, 12.41], [6.543, 6.539, 7.378], [8.953, 9.928, 2.281], [7.148, 2.113, 2.717]], "Se": [[4.079, 12.182, 5.996], [1.821, 12.615, 1.051], [11.857, 9.381, 7.662], [3.64, 7.471, 4.121], [2.737, 9.247, 10.864], [6.448, 8.392, 9.381], [2.409, 3.216, 9.153], [3.34, 6.423, 7.743], [11.364, 3.759, 3.113], [8.805, 1.759, 9.793], [12.528, 9.79, 11.606], [0.188, 6.343, 9.584], [2.4, 0.92, 9.176], [3.735, 5.428, 11.372], [9.982, 4.478, 7.453], [10.539, 9.281, 4.247], [6.572, 4.747, 4.938], [7.429, 7.729, 2.898], [0.021, 11.698, 4.787], [12.556, 12.788, 8.901], [0.163, 1.978, 7.071], [4.101, 4.53, 1.329], [9.164, 6.585, 6.828], [12.32, 2.525, 10.425], [11.309, 0.303, 2.207], [9.81, 7.289, 10.477], [9.262, 11.049, 10.63], [1.207, 5.213, 2.125], [0.087, 2.718, 0.238], [7.422, 13.444, 1.47], [0.086, 7.323, 5.431], [1.913, 10.468, 9.008], [8.576, 1.507, 4.771], [9.738, 2.795, 13.485], [5.444, 10.658, 2.767], [11.341, 11.64, 1.36], [7.02, 5.06, 9.871], [4.823, 1.533, 3.862], [8.763, 5.901, 2.357], [11.763, 1.275, 5.939], [1.336, 1.704, 3.722], [6.295, 4.886, 0.474], [0.334, 8.89, 1.865], [3.866, 2.343, 0.51], [3.806, 8.08, 0.273], [10.167, 8.764, 0.369]], "Te": [[11.04, 6.27, 3.623], [0.562, 4.139, 11.186], [1.406, 12.439, 12.13], [6.007, 12.99, 8.814], [4.89, 10.383, 0.343], [6.848, 11.579, 11.077], [6.397, 2.452, 9.35], [4.948, 10.056, 7.428], [8.18, 0.922, 12.688], [6.722, 8.963, 5.597], [4.326, 3.98, 4.422], [12.054, 5.737, 13.012], [7.928, 12.589, 4.837], [0.341, 4.511, 6.287], [8.508, 12.348, 7.467], [3.712, 0.169, 11.285], [3.144, 11.31, 3.871]]}}, "run_times": ["a learned potential's quench at 0.5 K/ps in LAMMPS, 4 melts to a run, 4 runs (399 to 400 atoms): 5,926 to 6,782 s each on 4 vCPUs (AMD EPYC).", "a learned potential's quench of 6 small cells in LAMMPS (81 atoms): 257 s on 4 vCPUs (AMD EPYC).", "r²SCAN-D3 relaxation, 6 runs (81 to 82 atoms): 234 to 875 s each on 16 vCPUs (AMD EPYC, Intel Xeon).", "r²SCAN-D3 single point, 6 runs (81 to 82 atoms): 20 to 32 s each on 16 vCPUs (AMD EPYC, Intel Xeon).", "HSE06 single point, 6 runs (81 to 82 atoms): 55 to 73 s each on 16 vCPUs (AMD EPYC, Intel Xeon)."]}